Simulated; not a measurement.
{"material": "GeBi₂Te₄ on WSe₂", "family": "stacked monolayers of unlike semiconductors", "design": {"first": "WSe2", "second": "GeBi2Te4"}, "what": "The band offsets of one monolayer on another. The barrier for an electron is the second sheet's conduction edge less the first's, and for a hole the first's valence edge less the second's. Where a sheet's two faces are of different elements, the one named last faces the other sheet. A polar sheet's free structure may be given either way up. No sheet's stability was tested. Structures are Cartesian, in Å.", "method": "The programs are VASP 6.6.1 (our patched build r9) and our DFT code, both without spin polarisation. Each free sheet is relaxed in r²SCAN+rVV10 in VASP, within its structure type, after a rough relaxation in PBEsol. Its band edges against the vacuum are from HSE06 in VASP, plus a shift by spin–orbit coupling. Its r²SCAN edges, which are given for comparison, are also VASP's, without the coupling. For WSe₂, the spin–orbit shift is from r²SCAN in VASP. For GeBi₂Te₄, the spin–orbit shift is the difference between HSE06's bands with and without the coupling, in our DFT code. That sheet's bands are then interpolated onto a finer k-mesh, with the help of r²SCAN's bands with the coupling, also from our DFT code. A slightly strained common cell gives the spacing, the binding and the dipole that joining makes, which is added to the offsets. The stack is relaxed in r²SCAN+rVV10 in VASP, with no dipole correction. Its binding and dipole are from single points in r²SCAN+rVV10 in our DFT code, with a dipole correction and without spin–orbit coupling. The common cell stands for a twisted or incommensurate stack, on which the spacing and binding depend. The sheets' mixing of states and screening of each other are left out, as are excitons, and an alloy is one ordered cell. The check against measurements used only VASP, with spin–orbit shifts from r²SCAN, so the steps in our DFT code are untested against measurement.", "check_against_measurements": {"summary": "No barrier for electrons was scored against a measurement in this family. Five between dichalcogenides of Mo, W or Pt were missed by 0.07 eV on average (Baranowski 2017, Li 2021, Catanzaro 2023, Zhao 2024, Zhang 2025). The one that was found for another sheet, from MoS₂ into BN, is converted from two measurements for holes that disagree (Xing 2020, Huberich 2026), and the calculation is 1.3 eV under their mean. The barrier for holes failed its check, mostly through doubtful measurements that it missed by up to 2.8 eV, as from WSe₂ into SnS₂ (Zribi 2019). It was 0.4 to 0.5 eV too small into BN from three dichalcogenides (Ulstrup 2019, Sushko 2020, Magorrian 2022), and 0.4 too large from MoSe₂ into PbI₂ (Xiao 2020). From WS₂ into GaS it is 0.97 eV, against 0.58 for stoichiometric GaS and 0.92 for a sulphur-poor film (Lu 2021). The least change below is a guess from those misses. No binding energy was checked.", "properties": {"barrier for electrons": {"bar": "unchecked", "least_change_taken_as_resolved": "0.6 eV"}}, "failed": {"barrier for holes": "an error in a change of 1.12 eV, against a bar of 0.35 and 1.07 for predicting no change, mostly through three doubtful measurements among nine"}}, "caution": "Some of these results are doubtful; see the notes after them.", "first": {"name": "WSe2", "formula": "WSe2", "structure_type": "trigonal prisms, like MoS₂", "edges_against_the_facing_vacuum_eV": {"r2SCAN": {"valence": -5.308, "conduction": -3.622}, "HSE06": {"valence": -5.493, "conduction": -3.472}, "HSE06_with_spin_orbit_shift": {"valence": -5.248, "conduction": -3.527}}, "edges_in_this_cell's_zone": ["K", "K"], "gap_eV": 1.72, "least_direct_gap_eV": 1.72, "vacuum_rise_from_far_to_facing_side_eV": -0.0, "before_relaxing": {"symbols": ["Se", "W", "Se"], "cell": [[3.3667, 0.0, 0.0], [-1.68335, 2.915648, 0.0], [0.0, 0.0, 17.362545]], "positions": [[-0.0, 1.943765, 7.0], [0.0, 0.0, 8.681272], [-0.0, 1.943765, 10.362545]]}, "relaxed": {"symbols": ["Se", "W", "Se"], "cell": [[3.304491, 0.0, 0.0], [-1.652245, 2.861773, 0.0], [0.0, 0.0, 17.333978]], "positions": [[-0.0, 1.907849, 7.0], [-0.0, 0.0, 8.666989], [-0.0, 1.907849, 10.333978]]}}, "second": {"name": "GeBi2Te4", "formula": "GeBi2Te4", "structure_type": "seven planes, like GeBi₂Te₄", "edges_against_the_facing_vacuum_eV": {"r2SCAN": {"valence": -5.325, "conduction": -4.1}, "HSE06": {"valence": -5.469, "conduction": -4.064}, "HSE06_with_spin_orbit_shift": {"valence": -5.32, "conduction": -4.788}}, "edges_in_this_cell's_zone": ["0.39 Å⁻¹ from Γ", "Γ"], "gap_eV": 0.532, "least_direct_gap_eV": 0.641, "vacuum_rise_from_far_to_facing_side_eV": -0.0, "before_relaxing": {"symbols": ["Ge", "Te", "Te", "Bi", "Bi", "Te", "Te"], "cell": [[4.359044, 0.0, 0.0], [-2.179522, 3.775043, 0.0], [0.0, 0.0, 25.003277]], "positions": [[0.0, -0.0, 12.501639], [0.0, 2.516695, 10.839221], [2.179522, 1.258348, 14.164056], [2.179522, 1.258348, 8.738239], [0.0, 2.516695, 16.265038], [0.0, -0.0, 7.0], [0.0, -0.0, 18.003277]]}, "relaxed": {"symbols": ["Ge", "Te", "Te", "Bi", "Bi", "Te", "Te"], "cell": [[4.322099, 0.0, 0.0], [-2.161049, 3.743047, 0.0], [0.0, 0.0, 25.002492]], "positions": [[0.0, 0.0, 12.501247], [0.0, 2.495365, 10.846058], [2.161049, 1.247682, 14.156435], [2.161049, 1.247682, 8.742916], [-0.0, 2.495365, 16.259577], [0.0, 0.0, 7.000001], [0.0, 0.0, 18.002493]]}}, "alignment": "type II, with electrons in GeBi₂Te₄ and holes in WSe₂, 0.48 eV apart", "barriers_from_first_into_second_eV": {"electron": -1.244, "hole": 0.055}, "stack": {"principal_strains": [[-0.0056, -0.0056], [0.0057, 0.0057]], "spacing_A": 3.593, "rigid_binding_meV_per_A2": 15.29, "rise_of_second_sheet_by_the_dipole_eV": 0.017, "before_relaxing": {"symbols": ["Se", "W", "Se", "Se", "W", "Se", "Se", "W", "Se", "Se", "W", "Se", "Se", "W", "Se", "Se", "W", "Se", "Se", "W", "Se", "Ge", "Te", "Te", "Bi", "Bi", "Te", "Te", "Ge", "Te", "Te", "Bi", "Bi", "Te", "Te", "Ge", "Te", "Te", "Bi", "Bi", "Te", "Te", "Ge", "Te", "Te", "Bi", "Bi", "Te", "Te"], "cell": [[8.693668, 0.0, 0.0], [4.346835, 7.528939, 0.0], [0.0, 0.0, 31.76547]], "positions": [[8.693669, 5.019293, 7.0], [7.451716, 6.453376, 8.666989], [8.693669, 5.019293, 10.333978], [3.104882, 3.94373, 7.0], [10.556598, 5.377814, 8.666989], [3.104882, 3.94373, 10.333978], [6.209764, 2.868167, 7.0], [4.967811, 4.302251, 8.666989], [6.209764, 2.868167, 10.333978], [9.314645, 1.792605, 7.0], [8.072692, 3.226688, 8.666989], [9.314645, 1.792605, 10.333978], [3.725858, 0.717042, 7.0], [2.483905, 2.151125, 8.666989], [3.725858, 0.717042, 10.333978], [11.177575, 7.170418, 7.0], [5.588787, 1.075563, 8.666989], [11.177575, 7.170418, 10.333978], [5.588788, 6.094855, 7.0], [0.0, 0.0, 8.666989], [5.588788, 6.094855, 10.333978], [2.483417, 3.93447, 19.264224], [4.656835, 2.679646, 20.919413], [2.483417, 1.424824, 17.609036], [2.483417, 1.424824, 23.022555], [4.656835, 2.679646, 15.505894], [2.483417, 3.93447, 24.76547], [2.483417, 3.93447, 13.762978], [6.830252, 3.93447, 19.264224], [9.003669, 2.679646, 20.919413], [6.830251, 1.424824, 17.609036], [6.830251, 1.424824, 23.022555], [9.003669, 2.679646, 15.505894], [6.830252, 3.93447, 24.76547], [6.830252, 3.93447, 13.762978], [0.31, 0.17, 19.264224], [6.830252, 6.444116, 20.919413], [4.656835, 5.189293, 17.609036], [4.656835, 5.189293, 23.022555], [6.830252, 6.444116, 15.505894], [0.31, 0.17, 24.76547], [0.31, 0.17, 13.762978], [4.656834, 0.17, 19.264224], [11.177086, 6.444116, 20.919413], [9.003669, 5.189293, 17.609036], [9.003669, 5.189293, 23.022555], [11.177086, 6.444116, 15.505894], [4.656834, 0.17, 24.76547], [4.656834, 0.17, 13.762978]]}, "relaxed": {"symbols": ["Se", "W", "Se", "Se", "W", "Se", "Se", "W", "Se", "Se", "W", "Se", "Se", "W", "Se", "Se", "W", "Se", "Se", "W", "Se", "Ge", "Te", "Te", "Bi", "Bi", "Te", "Te", "Ge", "Te", "Te", "Bi", "Bi", "Te", "Te", "Ge", "Te", "Te", "Bi", "Bi", "Te", "Te", "Ge", "Te", "Te", "Bi", "Bi", "Te", "Te"], "cell": [[8.693668, 0.0, 0.0], [4.346835, 7.528939, 0.0], [0.0, 0.0, 31.927492]], "positions": [[8.693377, 5.019267, 7.006181], [7.450526, 6.452965, 8.678929], [8.695053, 5.019968, 10.357243], [3.104295, 3.944939, 7.0], [10.557166, 5.379523, 8.67749], [3.110836, 3.943128, 10.337822], [6.210842, 2.867117, 7.002253], [4.97133, 4.30323, 8.671944], [6.205377, 2.862875, 10.348016], [9.310616, 1.792193, 7.003674], [8.071977, 3.226661, 8.679621], [9.31544, 1.797046, 10.355663], [3.726012, 0.715298, 7.001713], [2.481111, 2.151424, 8.671099], [3.72052, 0.721357, 10.345309], [11.179815, 7.169128, 7.004482], [5.588717, 1.072303, 8.675465], [11.177643, 7.16944, 10.359339], [5.589644, 6.098115, 7.003638], [0.000269, 0.000255, 8.682521], [5.589794, 6.092522, 10.356952], [2.482921, 3.93368, 19.435224], [4.656314, 2.679513, 21.092754], [2.483662, 1.426147, 17.778173], [2.483415, 1.424941, 23.195024], [4.658402, 2.679595, 15.681661], [2.483153, 3.93457, 24.927434], [2.474731, 3.93354, 13.95265], [6.829905, 3.935215, 19.434253], [9.00377, 2.6794, 21.09254], [6.828779, 1.424263, 17.779245], [6.830009, 1.424836, 23.19534], [9.004714, 2.679721, 15.681017], [6.829966, 3.934375, 24.927492], [6.832587, 3.941007, 13.942787], [0.310233, 0.169889, 19.435664], [6.829779, 6.443928, 21.092646], [4.659952, 5.188653, 17.778525], [4.6569, 5.189145, 23.195156], [6.829627, 6.44226, 15.67886], [0.309596, 0.17004, 24.927337], [0.308404, 0.168881, 13.939351], [4.657794, 0.169767, 19.434607], [11.176748, 6.443904, 21.092471], [9.003422, 5.189414, 17.779067], [9.003594, 5.189306, 23.195254], [11.176151, 6.446481, 15.68163], [4.656522, 0.17012, 24.92747], [4.666, 0.166025, 13.945088]]}}, "notes_on_the_results": {"warnings": ["One barrier is too near zero for this method to settle the type of alignment."]}, "run_times": ["HSE06 bands of a free sheet in our DFT code, on 12×12 k-points (7 atoms): 44 s on 16 vCPUs (Intel Xeon).", "HSE06 bands of a free sheet with spin–orbit coupling in our DFT code, on 12×12 k-points (7 atoms): 2,138 s on 16 vCPUs (Intel Xeon).", "r²SCAN bands of a free sheet with spin–orbit coupling in our DFT code, on 24×24 k-points (7 atoms): 29 s on 16 vCPUs (Intel Xeon).", "single point in r²SCAN+rVV10, in our DFT code, 3 runs (21 to 49 atoms): 24 to 56 s each on 8 vCPUs (AMD EPYC)."]}